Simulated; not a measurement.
{"formula": "RbNa2Ag3As2", "space_group": "R-3m", "property": "orbital make-up of the electronic states", "method": {"name": "r²SCAN+rVV10, with Löwdin's projections of the states", "program": "our DFT code", "known_error": "In our tests on 61 crystals, our DFT code and VASP agreed within 0.05 eV on a centre and 1 point on a share nine times in ten, but another choice of orbitals often changes a share by 10 to 60% of itself, and typically moves a centre by 0.1 eV, or by 0.3 for an early metal's d and 0.7 for a metal's p."}, "notes": ["Our DFT code projects the states on free atoms' orbitals, made orthogonal by Löwdin's method, and our own script averages over energy, so counts and shares are approximate.", "A shell's centre is the mean energy of the middle 80% of its filled states, over all its element's atoms, and its marks are the means around their 10% and 90% points. Its count includes its share of the bonds, so a formally empty shell has one too.", "Energies are from the valence-band top, and states are counted down to −12 eV, or −17 for Rb 4p, As 4s and As 4p. A shell may have gaps between its marks, so its centre is a mean and needn't be a level. Weight in a distant band can pull a mark far out, and the centre too.", "The shares of the highest filled and the lowest empty state are means over any states that are degenerate with them. Those within 0.3 eV can differ, since a flatter band nearby can outweigh that state.", "These states are calculated without spin–orbit coupling, which would split Rb 4p."], "caution": "Some of these results are doubtful; see the notes after them.", "structure": {"cell": {"a": 5.697, "c": 20.747}, "sites": [["Rb", "3a", 0, 0, 0], ["Na", "6c", 0, 0, 0.4099], ["Ag", "9d", 0.5, 0, 0.5], ["As", "6c", 0, 0, 0.2609]], "relaxed_in": "r²SCAN+rVV10", "starting_structure": "a calculated one, made by putting other elements into a structure from the Materials Project or the Crystallography Open Database and relaxing it with the learned potential PET-OMat"}, "values": {"filled_shells": {"Rb 4p": {"electrons_per_atom": 6.0, "centre_eV": -11.8, "lower_mark_eV": -11.9, "upper_mark_eV": -11.5}, "Ag 4d": {"electrons_per_atom": 9.8, "centre_eV": -4.63, "lower_mark_eV": -5.6, "upper_mark_eV": -3.5}, "As 4s": {"electrons_per_atom": 1.8, "centre_eV": -10.29, "lower_mark_eV": -11.2, "upper_mark_eV": -5.8}, "As 4p": {"electrons_per_atom": 4.4, "centre_eV": -1.92, "lower_mark_eV": -4.9, "upper_mark_eV": -0.7}}, "shares_within_0.3_eV_of_the_valence_band_top_percent": {"As 4p": 62, "Ag 4d": 21, "the rest": 17}, "shares_within_0.3_eV_of_the_conduction_band_bottom_percent": {"As 4p": 9, "As 4s": 2, "Ag 4d": 2, "the rest": 87}, "shares_of_the_highest_filled_state_percent": {"As 4p": 64, "Ag 4d": 22, "the rest": 14}, "shares_of_the_lowest_empty_state_percent": {"As 4p": 10, "As 4s": 7, "the rest": 83}}, "ground_state": {"method": "r²SCAN+rVV10", "program": "our DFT code", "energy_above_hull_meV_per_atom": 0, "magnetic_order": "none"}, "notes_on_the_results": {"notes": ["The highest energy at which Rb 4p holds most of the states is −11.69 eV, and the next band begins 0.45 eV above that.", "The rest of the states lies in shells that aren't named, such as most elements' outer s, or in no orbital, as between the atoms. At the conduction-band bottom it is so large that the named shells are a poor description. Most metals' empty p shells aren't projected on, so their neighbours' counts and shares take in part of that weight.", "The remaining notes are on the crystal's structure and ground state.", "At its size, the gap in r²SCAN+rVV10 is typically 20 to 40% too narrow, by our tests, and can be under half the real one."]}, "run_times": {"this_property": ["Our DFT code, r²SCAN+rVV10 single point with density of states (8 atoms, 6×6×6 k-mesh, 12×12×12 k-mesh for the density of states): 12 s on 16 vCPUs (AMD EPYC)."]}}